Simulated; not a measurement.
{"formula": "ZrRh3In2", "space_group": "Cmmm", "property": "plasma frequency and Fermi velocity", "method": {"name": "r²SCAN", "program": "The DFT code and BoltzTraP2 26.3.1", "known_error": "In our tests on 28 metals, its plasma frequencies missed the measured ones by 13% in the median and were mostly too high, most of all in the magnets Fe and FeSn, at 1.7 and 2.6 times the measured."}, "notes": ["BoltzTraP2 interpolated the bands from 3210 irreducible k-points. The sums over the Fermi surface are at 300 K, without spin–orbit coupling. The plasma frequency is Drude's, unscreened. All electrons are taken to have one mean free path λ, which isn't calculated. Correlations that make electrons heavier are left out."], "values": {"plasma_frequency_eV": 3.32, "rms_fermi_velocity_1e5_m_per_s": 3.78, "resistivity_times_mean_free_path_1e-16_ohm_m2": 18.2, "lowest_plasma_frequency_eV": 1.56, "highest_plasma_frequency_eV": 4.22, "resistivity_times_mean_free_path_along_best_axis_1e-16_ohm_m2": 11.5, "resistivity_times_mean_free_path_along_worst_axis_1e-16_ohm_m2": 75.9}, "structure": {"cell": {"a": 4.638, "b": 13.933, "c": 6.253}, "sites": [["Zr", "4i", 0, 0.1618, 0], ["Rh", "4k", 0, 0, 0.2578], ["Rh", "8n", 0, 0.3294, 0.2441], ["In", "2b", 0.5, 0, 0], ["In", "2c", 0.5, 0, 0.5], ["In", "4j", 0, 0.1678, 0.5]], "relaxed_in": "r²SCAN", "starting_structure": "a calculated one from the Alexandria database"}, "ground_state": {"method": "r²SCAN", "program": "dft", "energy_above_hull_meV_per_atom": 26, "magnetic_order": "none"}, "notes_on_the_results": {"notes": ["The plasma frequency is 4.22 eV along a, 3.59 along b and 1.56 along c, with a root mean square of 3.32. On their own k-mesh, these sums have 0.50 states per eV and atom at the Fermi level.", "The resistivity times λ is 11.5 × 10⁻¹⁶ Ω m² along a, 15.4 along b and 75.9 along c, with a harmonic mean of 18.2."]}, "run_times": {"this_property": ["r²SCAN single point with band energies, 12 runs (12 atoms, 216 k-points): from 9 s (bands at 80 k-points) to 40 s (bands at 1,070 k-points) on 16 vCPUs (AMD EPYC), summing to 4.6 min.", "BoltzTraP2, band interpolation and Boltzmann transport, 4 runs (12 atoms, 6 bands): from 3 s (80 irreducible k-points) to 12 s (1,224 irreducible k-points) on 4 vCPUs, summing to 24 s.", "BoltzTraP2, band interpolation and Boltzmann transport (12 atoms, 6 bands, 3,210 irreducible k-points): 34 s on 32 vCPUs (AMD EPYC).", "Together these used 93 vCPU-minutes."]}}